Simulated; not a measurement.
{"formula": "Nd3AgSiS7", "space_group": "P6_3", "property": "electric field gradients and quadrupole couplings", "method": {"name": "r²SCAN", "program": "our DFT code", "known_error": "In our tests on 74 crystals, 83 quadrupole couplings of various elements lay typically 10% from the measured ones, and within 25% four times in five, though small ones can be far off."}, "notes": ["The gradients are for atoms at rest. Vzz is the tensor's principal value of largest size. A coupling is the size of eQVzz/h, for the isotope's tabulated quadrupole moment Q (Stone, IAEA, INDC(NDS)-0833, 2021). A site's number counts its element's sites in the structure's order.", "Any hyperfine field from the 4f moments of Nd is left out.", "The remaining notes are on the crystal's structure and ground state.", "Nd is calculated as trivalent, with its 4f electrons held in the core, so their moment and levels are left out. Its PAW file is pslibrary's, regenerated with an added f projector that was set by agreement with VASP.", "r²SCAN puts Cu's and Ag's filled d levels too high, so such a compound's gap is typically 0.6 to 1.1 eV too narrow, and can close."], "caution": "Some of these results are doubtful; see the notes after them.", "values": {"sites": {"Ag": {"Vzz_1e21_V_per_m2": 16.9, "asymmetry": 0.0}, "Nd": {"Vzz_1e21_V_per_m2": null}, "Si": {"Vzz_1e21_V_per_m2": -1.05, "asymmetry": 0.0}, "S1": {"Vzz_1e21_V_per_m2": 9.24, "asymmetry": 0.0, "Vzz_axis": "along c (towards a neighbouring Si)", "isotope": "33S", "quadrupole_coupling_size_MHz": 15.5, "highest_NQR_line_MHz": 7.75}, "S2": {"Vzz_1e21_V_per_m2": 3.17, "asymmetry": 0.79, "Vzz_axis": "towards a neighbouring Ag", "isotope": "33S", "quadrupole_coupling_size_MHz": 5.31, "highest_NQR_line_MHz": 2.92}, "S3": {"Vzz_1e21_V_per_m2": 9.88, "asymmetry": 0.09, "Vzz_axis": "towards a neighbouring Si", "isotope": "33S", "quadrupole_coupling_size_MHz": 16.6, "highest_NQR_line_MHz": 8.3}}}, "structure": {"cell": {"a": 10.33, "c": 5.756}, "sites": [["Ag", "2a", 0, 0, 0], ["Nd", "6c", 0.1228, 0.3598, 0.4626], ["Si", "2b", "1/3", "2/3", 0.8732], ["S", "2b", "1/3", "2/3", 0.2383], ["S", "6c", 0.09, 0.2673, 0.9762], ["S", "6c", 0.1163, 0.5915, 0.7289]], "relaxed_in": "r²SCAN", "starting_structure": "a calculated one from the Materials Project"}, "ground_state": {"method": "r²SCAN", "program": "our DFT code", "energy_above_hull_meV_per_atom": 0, "magnetic_order_without_4f_moments": "none"}, "notes_on_the_results": {"notes": ["In 10²¹ V/m², Vzz comes out as −8.1 (asymmetry 0.84) at Nd. That isn't given as a value, since the 4f electrons are frozen as a round shell, which leaves out their own gradient.", "By Löwdin's projections, S1's p orbital along the axis of Vzz holds 1.37 electrons, and the two across it 1.69 each on average; S2's p orbital along the axis of Vzz holds 1.60 electrons, and the two across it 1.62 each on average; S3's p orbital along the axis of Vzz holds 1.38 electrons, and the two across it 1.66 each on average. These counts move charge from anions to cations, so they compare only between sites with like neighbours, and to about 0.03 electron. In our tests such counts followed large changes of a gradient, but not always those of about 10%.", "Where the asymmetry is near 1, Vzz's sign and axis say little."]}, "run_times": {"this_property": ["Our DFT code, r²SCAN single point with electric field gradients (24 atoms, 112 k-points): 12 s on 16 vCPUs (AMD EPYC).", "Our DFT code, r²SCAN single point (24 atoms, 112 k-points): 18 s on 16 vCPUs (AMD EPYC).", "Together these used 8.0 vCPU-minutes."]}}